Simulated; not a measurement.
{"formula": "Cu2ZnSiTe2Se2", "space_group": "Fmm2", "property": "band gap", "method": {"name": "HSE06, without phonons or spin–orbit coupling, but for the values that name the coupling", "program": "dft", "known_error": "In our tests on 80 compounds of Cu or Ag, HSE06 missed the measured gap by 0.35 eV on average, and was usually too narrow."}, "notes": ["The change that spin–orbit coupling makes to the gap is from HSE06 made self-consistent with it.", "Coordinates of k are in the reciprocal axes of the conventional cell.", "The remaining notes are on the crystal's structure and ground state.", "The ground state's two gaps alone don't show whether spin–orbit coupling has inverted the bands."], "structure": {"cell": {"a": 8.094, "b": 8.215, "c": 11.456}, "sites": [["Cu", "8b", 0.25, 0.25, 0], ["Zn", "4a", 0, 0, 0.2297], ["Si", "4a", 0, 0, 0.7298], ["Te", "8c", 0, 0.2421, 0.8653], ["Se", "8d", 0.2351, 0, 0.6103]], "relaxed_in": "r²SCAN", "starting_structure": "a calculated one from the Open Quantum Materials Database"}, "values": {"band_gap_eV": 0.92, "gap_type": "indirect", "valence_top_at": "Γ", "conduction_bottom_at": "zone-boundary point k = (1, 0, 0)", "least_direct_gap_eV": 1.03, "least_direct_gap_at": "zone-boundary point k = (1, 0, 0)", "band_gap_with_spin_orbit_eV": 0.83, "least_direct_gap_with_spin_orbit_eV": 0.95}, "ground_state": {"method": "r²SCAN", "program": "dft", "energy_above_hull_meV_per_atom": 48, "band_gap_eV": 0.35, "band_gap_with_spin_orbit_eV": 0.3, "magnetic_order": "none"}, "run_times": {"this_property": ["HSE06 single point with band energies (8 atoms, 75 k-points, bands at 3 k-points): 34 s on 16 vCPUs (AMD EPYC).", "HSE06 single point (8 atoms, 75 k-points): 49 s on 16 vCPUs (AMD EPYC).", "HSE06+SOC single point with band energies, 3 runs (8 atoms, 75 k-points): from 2.7 min (bands at 3 k-points) to 3.7 min (bands at 14 k-points) on 32 vCPUs (AMD EPYC), summing to 10 min.", "Together these used 5.7 vCPU-hours."]}}